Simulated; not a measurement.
{"formula": "PbCu2O2", "space_group": "C2/c", "property": "formation and cohesive energy", "units": {"formation energy": "eV per atom", "cohesive energy": "eV per atom"}, "notes": ["The measured volume is a single paper's, mostly at room temperature, and other papers' can differ from it by 1 or 2%.", "These energies are for 0 K, without zero-point motion, and without spin–orbit coupling unless their method names it.", "The starting structure is a measured one from the Crystallography Open Database, with 10 atoms in the primitive cell.", "A method without structure_from relaxed the crystal itself. Its time sums all of its runs on this crystal, with any search of magnetic orders. A method with structure_from starts from that ground state, whose runs its time leaves out, and so does one with relaxed_again_from, which then relaxes the crystal by its own method. Runs on elements and free atoms, which many crystals share, are mostly left out too. Machines differ, so like runs' times can differ severalfold. K-points are counted before symmetry."], "calculated": {"the local density approximation": [{"method": "LDA", "program": "our DFT code", "notes": ["Its PAW files were made for PBE, and in tests two programs' LDA formation energies typically differed by 0.01 eV per atom, and by 0.02 in oxides."], "values": {"formation energy": -0.832}, "volume_above_measured_percent": -7.5, "vCPU_hours": 0.13, "longest_run": "Our DFT code, LDA single point (10 atoms, 384 k-points): 18 s on 4 vCPUs (Intel Xeon)"}], "GGAs": [{"method": "BLYP", "program": "our DFT code", "values": {"formation energy": -0.825}, "volume_above_measured_percent": 13.9, "vCPU_hours": 0.12, "longest_run": "Our DFT code, BLYP relaxation (10 atoms, 60 k-points, 8 steps): 14 s on 4 vCPUs (Intel Xeon)"}, {"method": "PBE", "program": "VASP 6.6.1", "values": {"formation energy": -0.682}, "volume_above_measured_percent": 4.8}, {"method": "PBE", "program": "our DFT code", "values": {"formation energy": -0.682}, "volume_above_measured_percent": 4.6, "vCPU_hours": 0.091, "longest_run": "Our DFT code, PBE relaxation (10 atoms, 60 k-points, 7 steps): 13 s on 4 vCPUs (Intel Xeon)"}, {"method": "PBEsol", "program": "our DFT code", "values": {"formation energy": -0.687}, "volume_above_measured_percent": -3.3, "vCPU_hours": 0.12, "longest_run": "Our DFT code, PBEsol relaxation (10 atoms, 5×5×5 k-mesh, 7 steps): 19 s on 4 vCPUs (Intel Xeon)"}, {"method": "PBEsol", "program": "VASP 6.6.1", "values": {"formation energy": -0.69}, "volume_above_measured_percent": -2.9}, {"method": "revPBE", "program": "our DFT code", "values": {"formation energy": -0.608}, "volume_above_measured_percent": 9.1, "vCPU_hours": 0.098, "longest_run": "Our DFT code, revPBE single point (10 atoms, 6×6×6 k-mesh): 13 s on 4 vCPUs (Intel Xeon)"}, {"method": "RPBE", "program": "our DFT code", "values": {"formation energy": -0.612}, "volume_above_measured_percent": 10.9, "vCPU_hours": 0.093, "longest_run": "Our DFT code, RPBE relaxation (10 atoms, 60 k-points, 7 steps): 14 s on 4 vCPUs (Intel Xeon)"}], "GGAs with dispersion forces": [{"method": "BEEF-vdW", "program": "VASP 6.6.1", "values": {"formation energy": -0.732}, "volume_above_measured_percent": 8.4}, {"method": "optB86b-vdW", "program": "VASP 6.6.1", "values": {"formation energy": -0.777}, "volume_above_measured_percent": -0.1}, {"method": "optB88-vdW", "program": "VASP 6.6.1", "values": {"formation energy": -0.849}, "volume_above_measured_percent": 2.6}, {"method": "PBE+D3", "program": "our DFT code", "values": {"formation energy": -0.643}, "volume_above_measured_percent": -1.6, "vCPU_hours": 0.12, "longest_run": "Our DFT code, PBE+D3 single point (10 atoms, 252 k-points): 15 s on 4 vCPUs (Intel Xeon)"}, {"method": "rev-vdW-DF2", "program": "VASP 6.6.1", "values": {"formation energy": -0.78}, "volume_above_measured_percent": 1.1}, {"method": "revPBE+D3", "program": "our DFT code", "values": {"formation energy": -0.531}, "volume_above_measured_percent": -3.4, "vCPU_hours": 0.12, "longest_run": "Our DFT code, revPBE+D3 single point (10 atoms, 288 k-points): 16 s on 4 vCPUs (Intel Xeon)"}, {"method": "rVV10", "program": "VASP 6.6.1", "values": {"formation energy": -0.825}, "volume_above_measured_percent": 4.6}, {"method": "vdW-DF-cx", "program": "VASP 6.6.1", "values": {"formation energy": -0.724}, "volume_above_measured_percent": -2.3}, {"method": "vdW-DF2", "program": "VASP 6.6.1", "values": {"formation energy": -0.975}, "volume_above_measured_percent": 15.7}, {"method": "vdW-DF3-opt2", "program": "VASP 6.6.1", "values": {"formation energy": -0.799}, "volume_above_measured_percent": 0.4}], "meta-GGAs": [{"method": "LAK", "program": "VASP 6.6.1", "values": {"formation energy": -0.92}, "volume_above_measured_percent": 9.4}, {"method": "MS2", "program": "VASP 6.6.1", "values": {"formation energy": -0.637}, "volume_above_measured_percent": -3.2}, {"method": "revTPSS", "program": "VASP 6.6.1", "notes": ["In our tests this functional took one or more elements, which it isn't run on, to energies that seem too low by over 0.1 eV per atom. A compound could do the same."], "values": {"formation energy": -0.6}, "volume_above_measured_percent": -3.9}, {"method": "r²SCAN", "program": "our DFT code", "values": {"formation energy": -0.793, "cohesive energy": 4.05}, "volume_above_measured_percent": -0.3, "vCPU_hours": 0.11, "longest_run": "Our DFT code, r²SCAN single point with band energies (10 atoms, 144 k-points, bands at 59 k-points): 13 s on 4 vCPUs (AMD EPYC)"}, {"method": "r²SCAN", "program": "VASP 6.6.1", "values": {"formation energy": -0.793, "cohesive energy": 4.03}, "volume_above_measured_percent": -0.4}, {"method": "r²SCAN", "program": "ABINIT 10.8.3", "notes": ["With this program's PAW files, the formation energies of some oxides, nitrides and fluorides lay 0.04 to 0.07 eV per atom from another program's in tests."], "values": {"formation energy": -0.777}, "volume_above_measured_percent": 0.2}, {"method": "r²SCAN+D3", "program": "our DFT code", "values": {"formation energy": -0.775}, "volume_above_measured_percent": -3.0, "vCPU_hours": 0.11, "longest_run": "Our DFT code, r²SCAN+D3 single point with band energies (10 atoms, 150 k-points, bands at 68 k-points): 17 s on 4 vCPUs (Intel Xeon)"}, {"method": "r²SCAN+D4", "program": "our DFT code", "values": {"formation energy": -0.8}, "volume_above_measured_percent": -2.2, "vCPU_hours": 0.11, "longest_run": "Our DFT code, r²SCAN+D4 single point with band energies (10 atoms, 150 k-points, bands at 59 k-points): 15 s on 4 vCPUs (Intel Xeon)"}, {"method": "r²SCAN+rVV10", "program": "our DFT code", "values": {"formation energy": -0.81, "cohesive energy": 4.22}, "volume_above_measured_percent": -3.0, "vCPU_hours": 0.074, "longest_run": "Our DFT code, r²SCAN+rVV10 single point with band energies (10 atoms, 150 k-points, bands at 258 k-points): 18 s on 4 vCPUs (Intel Xeon 6975P-C)"}, {"method": "SCAN", "program": "VASP 6.6.1", "values": {"formation energy": -0.751}, "volume_above_measured_percent": -1.3}, {"method": "r²SCAN+rVV10, corrected for spin–orbit coupling", "program": "our DFT code", "structure_from": "r²SCAN+rVV10", "spin_orbit_shift_from": {"formation energy": "r²SCAN+rVV10+SOC in our DFT code"}, "values": {"formation energy": -0.761}, "vCPU_hours": 0.019, "longest_run": "Our DFT code, r²SCAN+rVV10+SOC single point with band energies (10 atoms, 72 k-points, bands at 11 k-points): 17 s on 4 vCPUs (Intel Xeon 6975P-C)"}, {"method": "r²SCAN, corrected for spin–orbit coupling", "program": "our DFT code", "structure_from": "r²SCAN", "spin_orbit_shift_from": {"formation energy": "r²SCAN+SOC in our DFT code"}, "values": {"formation energy": -0.742}, "vCPU_hours": 0.11, "longest_run": "Our DFT code, r²SCAN+SOC single point with band energies (10 atoms, 75 k-points, with a search for the band edges over many further k-points): 13 s on 16 vCPUs (AMD EPYC)"}], "hybrid functionals": [{"method": "B3LYP", "program": "our DFT code", "values": {"formation energy": -0.88}, "volume_above_measured_percent": 10.5, "vCPU_hours": 1.2, "longest_run": "Our DFT code, B3LYP single point (10 atoms, 60 k-points, spin-polarised): 83 s on 16 vCPUs (AMD EPYC)"}, {"method": "HSE06", "program": "our DFT code", "values": {"formation energy": -0.717}, "volume_above_measured_percent": 3.0, "vCPU_hours": 2.3, "longest_run": "Our DFT code, HSE06 single point (10 atoms, 60 k-points, spin-polarised): 2.5 min on 16 vCPUs (Intel Xeon)"}, {"method": "HSE06+D3", "program": "our DFT code", "values": {"formation energy": -0.653}, "volume_above_measured_percent": -4.5, "vCPU_hours": 1.6, "longest_run": "Our DFT code, HSE06+D3 single point (10 atoms, 60 k-points, spin-polarised): 3.2 min on 16 vCPUs (Intel Xeon)"}, {"method": "HSEsol", "program": "our DFT code", "values": {"formation energy": -0.736}, "volume_above_measured_percent": -2.5, "vCPU_hours": 5.1, "longest_run": "Our DFT code, HSEsol single point (10 atoms, 60 k-points, spin-polarised): 7.2 min on 16 vCPUs (Intel Xeon)"}, {"method": "PBE0", "program": "our DFT code", "values": {"formation energy": -0.738}, "volume_above_measured_percent": 2.8, "vCPU_hours": 1.5, "longest_run": "Our DFT code, PBE0 single point (10 atoms, 60 k-points, spin-polarised): 1.9 min on 16 vCPUs (AMD EPYC)"}, {"method": "r²SCAN0", "program": "our DFT code", "values": {"formation energy": -0.832}, "volume_above_measured_percent": 0.1, "vCPU_hours": 1.6, "longest_run": "Our DFT code, r²SCAN0 single point (10 atoms, 60 k-points, spin-polarised): 1.8 min on 16 vCPUs (AMD EPYC)"}, {"method": "r²SCANh", "program": "our DFT code", "values": {"formation energy": -0.808}, "volume_above_measured_percent": -0.1, "vCPU_hours": 1.6, "longest_run": "Our DFT code, r²SCANh single point (10 atoms, 60 k-points, spin-polarised): 2.4 min on 16 vCPUs (AMD EPYC)"}, {"method": "HSE06, corrected for spin–orbit coupling", "program": "our DFT code", "structure_from": "HSE06", "spin_orbit_shift_from": {"formation energy": "r²SCAN+SOC in our DFT code"}, "values": {"formation energy": -0.667}, "vCPU_hours": 0.52, "longest_run": "Our DFT code, HSE06+SOC single point with band energies (10 atoms, 3×3×3 k-mesh, bands at 2 k-points): 95 s on 16 vCPUs (Intel Xeon)"}]}, "without_a_value": [{"methods": ["AM05 in VASP"], "why": "It ran, and gave no value of this that we count. Its report says: Elemental O couldn't be calculated in AM05, so there is no formation energy."}, {"methods": ["r²SCAN-L in VASP"], "why": "Our set-up doesn't run it."}, {"methods": ["OFR2 in VASP"], "why": "Our set-up doesn't run it."}], "notes_on_the_results": {"notes_on_several_methods": [{"methods": ["r²SCAN", "r²SCAN+D3", "r²SCAN+D4", "r²SCAN+rVV10", "r²SCAN+rVV10, corrected for spin–orbit coupling", "r²SCAN, corrected for spin–orbit coupling"], "note": "r²SCAN binds monovalent Cu in oxides too weakly against divalent Cu and the metal."}]}}